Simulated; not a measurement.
{"formula": "Mn2V2O7", "space_group": "C2/m", "property": "infrared spectrum", "method": {"name": "PBEsol+U (U = 3.9 eV on Mn and 2.4 eV on V), from the harmonic vibrations at Γ and the Born charges", "program": "dft", "known_error": "In our tests of r²SCAN on 200 measured infrared and Raman lines of 41 crystals, half of the frequencies were within 1.6% and nine in ten within 7%, soft ones worst, but no intensity was compared with a measurement; none of those tests was in PBEsol+U."}, "notes": ["By symmetry, the optical modes are 8Ag + 7Bg, seen in Raman spectra alone; and 6Au + 9Bu, seen in infrared spectra alone.", "The remaining notes are on the crystal's structure and ground state.", "In our tests on oxides of divalent Mn or Ni, the gap in r²SCAN with a U was mostly too narrow, by up to 1.8 eV.", "r²SCAN+U can choose the wrong magnetic order, or give one to a crystal that really has none."], "caution": "Some of these results are doubtful; see the notes after them.", "structure": {"cell": {"a": 6.584, "b": 8.742, "c": 4.983, "beta": 102.82}, "sites": [["Mn", "4g", 0, 0.311, 0], ["V", "4i", 0.2394, 0, 0.4013], ["O", "2c", 0, 0, 0.5], ["O", "4i", 0.4134, 0, 0.7189], ["O", "8j", 0.2324, 0.1624, 0.21]], "relaxed_in": "r²SCAN+U (U = 1.7 eV on Mn and 1 eV on V)", "starting_structure": "a measured one from the Crystallography Open Database"}, "values": {"infrared_active_lines": 15, "strongest_line_cm-1": 627, "its_intensity_km_per_mol": 3638, "total_intensity_km_per_mol": 14863, "highest_polar_longitudinal_frequency_cm-1": 954, "lines": [{"frequency_cm-1": 11, "symmetry": "Bu (⊥ b)", "relative_intensity": 26, "raman_active": false, "kinetic_energy": "O 70%, V 28%", "motion": "bends V₂O₇ groups"}, {"frequency_cm-1": 195, "symmetry": "Bu (⊥ b)", "relative_intensity": 25, "raman_active": false, "kinetic_energy": "Mn 48%, O 44%", "motion": "stretches Mn–O"}, {"frequency_cm-1": 270, "symmetry": "Au (∥ b)", "relative_intensity": 9, "raman_active": false, "kinetic_energy": "O 44%, Mn 41%", "motion": "stretches Mn–O"}, {"frequency_cm-1": 274, "symmetry": "Bu (⊥ b)", "relative_intensity": 12, "raman_active": false, "kinetic_energy": "O 80%, Mn 19%", "motion": "bends V₂O₇ groups"}, {"frequency_cm-1": 309, "symmetry": "Bu (⊥ b)", "relative_intensity": 13, "raman_active": false, "kinetic_energy": "O 70%, V 21%", "motion": "bends V₂O₇ groups"}, {"frequency_cm-1": 391, "symmetry": "Bu (⊥ b)", "relative_intensity": 11, "raman_active": false, "kinetic_energy": "O 91%", "motion": "bends V₂O₇ groups"}, {"frequency_cm-1": 627, "symmetry": "Bu (⊥ b)", "relative_intensity": 100, "raman_active": false, "kinetic_energy": "O 90%", "motion": "stretches V–O"}, {"frequency_cm-1": 754, "symmetry": "Bu (⊥ b)", "relative_intensity": 92, "raman_active": false, "kinetic_energy": "O 61%, V 38%", "motion": "stretches V–O antisymmetrically"}, {"frequency_cm-1": 758, "symmetry": "Au (∥ b)", "relative_intensity": 83, "raman_active": false, "kinetic_energy": "O 64%, V 36%", "motion": "stretches V–O antisymmetrically"}, {"frequency_cm-1": 865, "symmetry": "Bu (⊥ b)", "relative_intensity": 30, "raman_active": false, "kinetic_energy": "O 99%", "motion": "stretches V–O"}], "all_absorbing_lines_cm-1": [11, 119, 168, 173, 195, 270, 274, 309, 344, 391, 444, 627, 754, 758, 865], "their_relative_intensities": [26, 3, 4, 1, 25, 9, 12, 13, 0, 11, 1, 100, 92, 83, 30]}, "ground_state": {"method": "r²SCAN+U", "program": "dft", "energy_above_hull_meV_per_atom": 0, "magnetic_order": "ferromagnetic"}, "notes_on_the_results": {"notes": ["Perturbation theory here doesn't take r²SCAN+U with spin, so the crystal was relaxed again in PBEsol+U, with a U of 3.9 eV on Mn and 2.4 eV on V. These results are for that crystal, and the structure that is given is the one from which it began. The new cell is 0.1% larger, and its gap on the k-mesh is 1.27 eV.", "The second strongest line, at 754 cm⁻¹, is 92% as strong as the strongest, so a small error could make them change places.", "The Born charges, as means over directions and each element's atoms, are 2.72 for Mn, 5.11 for V and −2.24 for O.", "The polar mode at 11 cm⁻¹ is so soft that a small error in the forces would move it far.", "The lines are at their harmonic, transverse frequencies. Stability away from Γ wasn't calculated. Only some are described one by one, mostly the strongest. Intensities are areas, averaged over directions and for a mole of the formula as it's written. A relative one has the largest as 100. Brackets give the direction of the field that is absorbed. Only the main shares of the kinetic energy are given.", "The lowest vibration at Γ, at 11 cm⁻¹, is too near zero to tell whether the crystal would distort."]}, "run_times": {"this_property": ["PBEsol+U single point, 2 runs (11 atoms, spin-polarised): 6 s (80 k-points) and 17 s (288 k-points) on 4 vCPUs (AMD EPYC).", "PBEsol+U relaxation (11 atoms, 80 k-points, spin-polarised, 8 steps): 38 s on 16 vCPUs (Intel Xeon).", "PBEsol+U single point with band energies, 2 runs (11 atoms, 288 k-points, spin-polarised): 8 s (bands at 37 k-points) and 27 s (bands at 145 k-points) on 16 vCPUs.", "PBEsol+U DFPT Γ-point phonons, permittivity and Born charges with their ground state (11 atoms, 160 k-points, 640-point k-mesh for the field's response in a reduced basis, spin-polarised): 4.9 min on 16 vCPUs (AMD EPYC).", "Together these used 99 vCPU-minutes."]}}